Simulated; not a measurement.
{"material": "HfPd₃ on InAlP₂(001)", "family": "metallic compounds on III–V and II–VI semiconductors", "design": {"semiconductor": "InAlP2", "face": "(001)", "contact": "HfPd3"}, "name": "HfPd₃ on InAlP₂(001)", "semiconductor": "InAlP2", "semiconductor_face": "(001)", "contact": "HfPd3", "contact_structure": "relaxed from COD 1523506", "contact_space_group": "P6_3/mmc", "spin": "none, so any magnetic order is left out", "terminating_element": null, "segregated_element": null, "method": "Periodic cells of alternating semiconductor and contact, each with two interfaces and its own orientation of the contact, which takes the strain. The learned potential PET-MAD chose each cell's endings and arrangement. Our DFT code then relaxed all but the semiconductor's middle in r²SCAN (PAW, 480 eV). A barrier joins r²SCAN's Fermi level to the bulk's HSE06 band edges through the electrostatic potential in that middle, with spin–orbit coupling in the valence edge. It and the interface energy are means of the cell's two interfaces. The interface energy is against the bulk semiconductor and the strained contact, whose strain energy is the learned potential's, at the chemical potentials given, which are in the middle of any range that is left free, and against the pure element for any added atoms. That with no reservoir has each cell at the potentials that favour it least, of those that the two crystals allow with the difference between the two mixed elements held as given. A relaxation has settled once its forces are under 0.12 eV/Å and the next step promises under 0.03 eV, or once they are under 0.35 eV/Å and two steps have gained under 0.03 eV.", "check_against_measurements": {"summary": "This method failed its comparison with measurements on such contacts. Against 47 published barriers of cleanly laid contacts on III–V crystals, nearly all pure metals and two on an antimony-covered face, it was 0.30 eV off (root mean square), and 0.19 eV too low on average. The difference between two contacts on one crystal was 0.22 eV off, which is worse than the 0.17 eV of predicting none, though the difference between two semiconductors under one metal did beat that. These compounds, the ordered alloys and interface energies are unchecked. So these values are this method's, and aren't known to be a real contact's.", "properties": {}}, "notes": ["with one cell, the barrier is that of the arrangement found, and another search could give a different one", "every interface is clean and at 0 K; the search lets the outer 3 to 4 Å of each crystal mix, which for a reactive metal can take up most or all of the contact, as that may be only 11 Å thick", "the search is short and can miss the lowest arrangement, and the barriers have no image lowering or band bending", "the k-mesh is shifted to leave out the zone's centre, so states at a band's very edge aren't sampled; a negative barrier means that the Fermi level lies in the band, and its size is rough", "VASP supplied the band edges' small steps from the k-mesh to the true extrema, and the spin–orbit shift", "the two mixed elements' chemical potentials differ as the energies of formation of InP and AlP do, or as nearly as the contact allows", "InAlP₂ is an ordered crystal, which stands for the alloy with equal parts"], "caution": "Some of these results are doubtful; see the notes after them.", "electron_barrier_eV": 1.23, "hole_barrier_eV": 1.0, "hse06_band_gap_eV": 2.23, "interface_energy_J_per_m2": 1.07, "interface_energy_with_no_reservoir_J_per_m2": 1.37, "values_are": "means over the cells", "cells_without_a_result": 0, "barrier_standard_error_eV": 0.14, "barrier_standard_error_is": "from the 0.14 eV by which such a contact's cells usually scatter", "chemical_potentials_against_the_elements_eV": {"In": -0.36, "Al": -1.1, "P": -0.36, "Hf": -1.78, "Pd": -0.59}, "cells": [{"contact_face": "(0001)", "contact_strains_percent": [0.9, -2.9], "area_angstrom2": 80.5, "formula": "Al20Hf24In20P45Pd74", "electron_barrier_eV": 1.23, "hole_barrier_eV": 1.0, "interface_energy_J_per_m2": 1.07, "k_mesh": [6, 2, 1], "largest_force_eV_per_angstrom": 0.108, "relaxation_settled": true, "thickest_mixed_layer_angstrom": 0.3, "contact_atoms": 98, "contact_atoms_over_3.6_angstrom_from_the_semiconductors": 72, "structure_from_the_learned_potential": {"lattice_angstrom": [[4.012, 4.012, 0.0], [-12.035, 8.024, 0.0], [4.032, -4.417, 43.001]], "species": ["Pd", "Pd", "Pd", "Pd", "Pd", "Pd", "Pd", "Hf", "Pd", "Hf", "Hf", "Pd", "Hf", "Pd", "Pd", "Hf", "Hf", "Pd", "Pd", "Pd", "Pd", "Pd", "Pd", "Pd", "P", "P", "P", "P", "P", "Pd", "In", "In", "In", "In", "In", "P", "P", "P", "P", "P", "Al", "Al", "Al", "Al", "Al", "P", "P", "P", "P", "P", "In", "In", "In", "In", "In", "P", "P", "P", "P", "P", "Al", "Al", "Al", "Al", "Al", "P", "P", "P", "P", "P", "In", "In", "In", "In", "In", "P", "P", "P", "P", "P", "Al", "Al", "Al", "Al", "Al", "P", "P", "P", "P", "P", "In", "In", "In", "In", "In", "P", "P", "P", "P", "P", "Al", "Al", "Al", "Al", "Al", "Pd", "P", "P", "P", "P", "P", "Pd", "Hf", "Hf", "Pd", "Pd", "Pd", "Pd", "Pd", "Pd", "Pd", "Pd", "Hf", "Pd", "Pd", "Pd", "Pd", "Pd", "Hf", "Pd", "Pd", "Hf", "Pd", "Hf", "Pd", "Hf", "Hf", "Hf", "Pd", "Pd", "Pd", "Pd", "Pd", "Pd", "Pd", "Pd", "Pd", "Pd", "Pd", "Pd", "Pd", "Pd", "Pd", "Pd", "Pd", "Pd", "Hf", "Hf", "Hf", "Hf", "Hf", "Hf", "Pd", "Pd", "Pd", "Pd", "Pd", "Pd", "Pd", "Pd", "Pd", "Pd", "Pd", "Pd", "Pd", "Pd", "Pd", "Pd", "Pd", "Pd", "Hf", "Hf", "Hf"], "cartesian_positions_angstrom": [[-4.198, 4.421, -15.794], [0.464, 5.686, -15.783], [-1.493, 3.728, -15.778], [-6.853, 5.082, -15.746], [1.129, 3.034, -15.714], [-5.561, 9.74, -15.655], [-4.866, 7.061, -15.695], [-2.21, 6.39, -15.68], [-10.243, 8.378, -15.629], [-7.55, 7.743, -15.602], [-0.835, 1.064, -15.622], [-8.204, 10.436, -15.583], [-3.058, 3.267, -13.623], [-5.655, 3.974, -13.536], [1.552, 4.634, -13.486], [-4.338, 8.582, -13.407], [-9.819, 9.928, -13.391], [-9.128, 7.156, -13.363], [-6.444, 6.583, -13.377], [-1.029, 5.315, -13.402], [-3.708, 5.977, -13.373], [-7.198, 9.22, -13.287], [-0.396, 2.642, -13.325], [-11.847, 7.922, -13.009], [-6.021, 8.091, -11.483], [2.423, 3.972, -11.453], [-10.103, 8.054, -11.424], [-1.699, 3.999, -11.442], [-2.51, 8.035, -11.374], [-4.115, 4.019, -11.254], [-6.052, 6.08, -9.897], [-1.956, 1.988, -9.896], [-2.03, 6.006, -9.882], [-6.048, 10.046, -9.844], [-10.022, 10.048, -9.828], [0.018, 6.016, -8.328], [-8.038, 6.037, -8.293], [-4.043, 6.014, -8.298], [0.016, 2.02, -8.27], [-8.027, 10.033, -8.261], [-4.013, 4.007, -7.01], [-4.012, 8.029, -7.005], [0.006, 4.033, -6.991], [-12.026, 8.035, -6.98], [-8.025, 8.021, -6.978], [-10.026, 8.023, -5.686], [-2.004, 8.018, -5.703], [-6.014, 8.023, -5.696], [2.012, 4.016, -5.694], [-2.006, 4.014, -5.703], [-6.018, 10.03, -4.14], [-2.006, 6.018, -4.14], [-6.018, 6.018, -4.14], [2.006, 2.006, -4.14], [-2.006, 2.006, -4.14], [-8.024, 6.018, -2.588], [0.0, 6.018, -2.588], [-4.012, 6.018, -2.588], [-8.024, 10.03, -2.588], [0.0, 2.006, -2.588], [-8.024, 8.024, -1.294], [-4.012, 4.012, -1.294], [-4.012, 8.024, -1.294], [0.0, 0.0, -1.294], [0.0, 4.012, -1.294], [-10.03, 8.024, 0.0], [-2.006, 8.024, 0.0], [-6.018, 8.024, 0.0], [2.006, 4.012, 0.0], [-2.006, 4.012, 0.0], [-6.018, 10.03, 1.552], [-2.006, 6.018, 1.552], [-6.018, 6.018, 1.552], [2.006, 2.006, 1.552], [-2.006, 2.006, 1.552], [-8.024, 6.018, 3.104], [0.0, 6.018, 3.104], [-4.012, 6.018, 3.104], [-8.024, 10.03, 3.104], [0.0, 2.006, 3.104], [-8.024, 8.024, 4.398], [-4.012, 4.012, 4.398], [-4.012, 8.024, 4.398], [0.0, 0.0, 4.398], [0.0, 4.012, 4.398], [-10.038, 8.025, 5.692], [-2.001, 8.007, 5.694], [-6.018, 8.014, 5.674], [2.001, 4.003, 5.702], [-1.997, 4.015, 5.707], [-6.037, 10.016, 7.221], [-6.009, 6.014, 7.223], [-1.988, 2.002, 7.254], [1.951, 1.999, 7.268], [-2.003, 6.019, 7.282], [-8.029, 5.999, 8.752], [-8.04, 9.968, 8.769], [-4.035, 6.044, 8.806], [0.043, 6.052, 8.835], [-0.03, 1.958, 8.888], [-8.033, 7.973, 10.061], [-4.039, 8.055, 10.108], [-8.011, 11.91, 10.154], [-4.068, 4.07, 10.165], [-0.004, 4.034, 10.177], [-2.262, 2.087, 11.171], [-2.021, 4.488, 11.373], [2.017, 3.694, 11.429], [-6.061, 8.095, 11.4], [-9.976, 7.649, 11.441], [-6.083, 4.038, 11.449], [-5.916, 9.848, 13.003], [-2.569, 6.33, 13.311], [-7.924, 7.81, 13.293], [-7.215, 5.176, 13.312], [-8.65, 10.438, 13.354], [-5.16, 7.114, 13.356], [0.715, 3.053, 13.418], [-4.582, 4.426, 13.387], [0.029, 5.709, 13.434], [-10.651, 8.491, 13.49], [-1.973, 3.629, 13.533], [-1.239, 1.079, 13.531], [-8.426, 6.226, 15.547], [-6.389, 8.248, 15.584], [-1.07, 6.871, 15.679], [-3.727, 7.553, 15.644], [-9.047, 8.904, 15.688], [-7.076, 10.879, 15.693], [2.293, 3.527, 15.74], [-3.086, 4.86, 15.726], [-5.742, 5.54, 15.686], [0.305, 1.546, 15.762], [-0.392, 4.21, 15.771], [-2.414, 2.179, 15.779], [1.845, 1.976, 18.054], [-4.841, 8.675, 17.962], [-3.53, 3.335, 18.048], [-7.509, 9.316, 17.988], [-2.188, 7.988, 18.0], [-0.849, 2.636, 18.061], [-9.5, 7.328, 17.964], [-4.176, 6.012, 18.016], [1.182, 4.658, 18.061], [-6.871, 6.68, 17.945], [-1.531, 5.346, 18.04], [3.838, 3.994, 18.028], [-8.397, 6.202, 20.295], [-3.061, 4.877, 20.356], [2.298, 3.532, 20.344], [0.286, 1.524, 20.344], [-6.39, 8.205, 20.301], [-1.057, 6.883, 20.355], [-9.063, 8.87, 20.313], [-3.722, 7.546, 20.329], [-2.392, 2.199, 20.366], [-7.059, 10.882, 20.313], [-5.733, 5.541, 20.331], [-0.387, 4.205, 20.364], [-7.935, 7.747, 22.647], [-2.601, 6.424, 22.696], [-1.264, 1.076, 22.67], [0.752, 3.07, 22.644], [-5.923, 9.742, 22.619], [-4.596, 4.406, 22.679], [-8.633, 10.425, 22.624], [-7.294, 5.072, 22.65], [-1.957, 3.756, 22.678], [-10.615, 8.442, 22.625], [-5.265, 7.102, 22.65], [0.069, 5.778, 22.68], [0.296, 1.537, 24.945], [-6.386, 8.2, 24.964], [-1.05, 6.882, 25.024], [-9.07, 8.882, 24.928], [-3.73, 7.534, 25.018], [-2.387, 2.209, 24.984], [-8.401, 6.187, 24.952], [-3.065, 4.87, 25.04], [2.29, 3.532, 24.948], [-7.061, 10.879, 24.897], [-5.726, 5.531, 24.983], [-0.388, 4.208, 24.974]]}, "structure_relaxed_in_r2scan": {"lattice_angstrom": [[4.012, 4.012, 0.0], [-12.035, 8.024, 0.0], [4.04, -4.437, 42.991]], "species": ["Pd", "Pd", "Pd", "Pd", "Pd", "Pd", "Pd", "Hf", "Pd", "Hf", "Hf", "Pd", "Hf", "Pd", "Pd", "Hf", "Hf", "Pd", "Pd", "Pd", "Pd", "Pd", "Pd", "Pd", "P", "P", "P", "P", "P", "Pd", "In", "In", "In", "In", "In", "P", "P", "P", "P", "P", "Al", "Al", "Al", "Al", "Al", "P", "P", "P", "P", "P", "In", "In", "In", "In", "In", "P", "P", "P", "P", "P", "Al", "Al", "Al", "Al", "Al", "P", "P", "P", "P", "P", "In", "In", "In", "In", "In", "P", "P", "P", "P", "P", "Al", "Al", "Al", "Al", "Al", "P", "P", "P", "P", "P", "In", "In", "In", "In", "In", "P", "P", "P", "P", "P", "Al", "Al", "Al", "Al", "Al", "Pd", "P", "P", "P", "P", "P", "Pd", "Hf", "Hf", "Pd", "Pd", "Pd", "Pd", "Pd", "Pd", "Pd", "Pd", "Hf", "Pd", "Pd", "Pd", "Pd", "Pd", "Hf", "Pd", "Pd", "Hf", "Pd", "Hf", "Pd", "Hf", "Hf", "Hf", "Pd", "Pd", "Pd", "Pd", "Pd", "Pd", "Pd", "Pd", "Pd", "Pd", "Pd", "Pd", "Pd", "Pd", "Pd", "Pd", "Pd", "Pd", "Hf", "Hf", "Hf", "Hf", "Hf", "Hf", "Pd", "Pd", "Pd", "Pd", "Pd", "Pd", "Pd", "Pd", "Pd", "Pd", "Pd", "Pd", "Pd", "Pd", "Pd", "Pd", "Pd", "Pd", "Hf", "Hf", "Hf"], "cartesian_positions_angstrom": [[-4.213, 4.441, -15.792], [0.447, 5.697, -15.774], [-1.504, 3.752, -15.774], [-6.854, 5.108, -15.76], [1.12, 3.064, -15.723], [-5.574, 9.774, -15.688], [-4.883, 7.076, -15.711], [-2.221, 6.418, -15.662], [-10.264, 8.394, -15.661], [-7.551, 7.762, -15.629], [-0.859, 1.083, -15.643], [-8.204, 10.457, -15.615], [-3.074, 3.26, -13.609], [-5.685, 3.987, -13.536], [1.559, 4.614, -13.48], [-4.372, 8.617, -13.414], [-9.801, 9.942, -13.416], [-9.146, 7.201, -13.401], [-6.46, 6.594, -13.39], [-1.029, 5.316, -13.382], [-3.719, 5.969, -13.402], [-7.177, 9.244, -13.318], [-0.397, 2.637, -13.363], [-11.828, 7.927, -13.042], [-6.031, 8.082, -11.493], [2.487, 4.024, -11.439], [-10.126, 8.03, -11.414], [-1.728, 3.964, -11.418], [-2.572, 7.947, -11.375], [-4.158, 4.027, -11.256], [-6.027, 6.029, -9.946], [-1.954, 1.996, -9.84], [-2.036, 5.96, -9.864], [-6.034, 10.017, -9.827], [-10.014, 10.049, -9.856], [0.01, 6.001, -8.307], [-8.013, 6.022, -8.311], [-4.052, 5.998, -8.289], [0.041, 2.033, -8.264], [-8.03, 10.02, -8.274], [-4.02, 3.999, -7.0], [-4.014, 8.018, -7.008], [0.011, 4.028, -6.97], [-12.013, 8.031, -6.988], [-8.02, 8.008, -6.986], [-10.019, 8.02, -5.687], [-2.013, 8.016, -5.698], [-6.014, 8.023, -5.696], [2.025, 4.018, -5.691], [-2.01, 4.012, -5.696], [-6.018, 10.03, -4.14], [-2.006, 6.018, -4.14], [-6.018, 6.018, -4.14], [2.006, 2.006, -4.14], [-2.006, 2.006, -4.14], [-8.024, 6.018, -2.588], [0.0, 6.018, -2.588], [-4.012, 6.018, -2.588], [-8.024, 10.03, -2.588], [0.0, 2.006, -2.588], [-8.024, 8.024, -1.294], [-4.012, 4.012, -1.294], [-4.012, 8.024, -1.294], [0.0, 0.0, -1.294], [0.0, 4.012, -1.294], [-10.03, 8.024, 0.0], [-2.006, 8.024, 0.0], [-6.018, 8.024, 0.0], [2.006, 4.012, 0.0], [-2.006, 4.012, 0.0], [-6.018, 10.03, 1.552], [-2.006, 6.018, 1.552], [-6.018, 6.018, 1.552], [2.006, 2.006, 1.552], [-2.006, 2.006, 1.552], [-8.024, 6.018, 3.104], [0.0, 6.018, 3.104], [-4.012, 6.018, 3.104], [-8.024, 10.03, 3.104], [0.0, 2.006, 3.104], [-8.024, 8.024, 4.398], [-4.012, 4.012, 4.398], [-4.012, 8.024, 4.398], [0.0, 0.0, 4.398], [0.0, 4.012, 4.398], [-10.037, 8.023, 5.694], [-2.002, 8.014, 5.7], [-6.018, 8.018, 5.686], [2.003, 4.01, 5.697], [-1.995, 4.027, 5.712], [-6.038, 10.018, 7.236], [-6.002, 6.014, 7.238], [-1.974, 2.006, 7.251], [1.958, 2.003, 7.251], [-2.003, 6.03, 7.292], [-8.027, 6.006, 8.762], [-8.057, 9.984, 8.776], [-4.028, 6.058, 8.836], [0.057, 6.073, 8.829], [-0.005, 1.955, 8.88], [-8.037, 7.986, 10.059], [-4.045, 8.077, 10.132], [-7.993, 11.92, 10.155], [-4.056, 4.094, 10.198], [0.017, 4.038, 10.119], [-2.46, 2.168, 11.134], [-1.942, 4.524, 11.379], [2.009, 3.791, 11.391], [-6.08, 8.099, 11.398], [-9.973, 7.591, 11.442], [-6.078, 4.036, 11.456], [-5.918, 9.821, 13.081], [-2.584, 6.344, 13.286], [-7.927, 7.796, 13.302], [-7.238, 5.147, 13.321], [-8.629, 10.426, 13.402], [-5.174, 7.123, 13.384], [0.757, 3.043, 13.414], [-4.595, 4.417, 13.408], [0.014, 5.694, 13.46], [-10.64, 8.479, 13.483], [-1.981, 3.625, 13.519], [-1.229, 1.088, 13.496], [-8.426, 6.223, 15.574], [-6.398, 8.248, 15.607], [-1.073, 6.873, 15.698], [-3.729, 7.557, 15.656], [-9.065, 8.894, 15.694], [-7.079, 10.883, 15.682], [2.284, 3.526, 15.734], [-3.084, 4.862, 15.725], [-5.751, 5.544, 15.67], [0.297, 1.546, 15.746], [-0.404, 4.202, 15.739], [-2.419, 2.179, 15.761], [1.834, 1.983, 18.033], [-4.853, 8.684, 17.961], [-3.539, 3.338, 18.029], [-7.53, 9.314, 17.987], [-2.202, 7.986, 18.001], [-0.863, 2.629, 18.045], [-9.504, 7.338, 17.976], [-4.175, 6.022, 18.01], [1.179, 4.668, 18.046], [-6.883, 6.692, 17.952], [-1.541, 5.353, 18.03], [3.821, 4.006, 18.018], [-8.405, 6.203, 20.296], [-3.066, 4.878, 20.337], [2.292, 3.532, 20.331], [0.281, 1.529, 20.328], [-6.396, 8.206, 20.296], [-1.06, 6.884, 20.337], [-9.07, 8.874, 20.309], [-3.729, 7.55, 20.321], [-2.398, 2.198, 20.346], [-7.066, 10.883, 20.313], [-5.737, 5.543, 20.328], [-0.391, 4.205, 20.35], [-7.942, 7.744, 22.636], [-2.6, 6.418, 22.667], [-1.262, 1.07, 22.654], [0.757, 3.061, 22.636], [-5.923, 9.734, 22.617], [-4.589, 4.397, 22.661], [-8.644, 10.413, 22.619], [-7.303, 5.064, 22.643], [-1.961, 3.743, 22.654], [-10.611, 8.444, 22.617], [-5.262, 7.106, 22.64], [0.08, 5.783, 22.659], [0.292, 1.535, 24.932], [-6.404, 8.195, 24.95], [-1.057, 6.884, 24.986], [-9.079, 8.882, 24.928], [-3.738, 7.538, 24.994], [-2.388, 2.211, 24.964], [-8.409, 6.193, 24.94], [-3.062, 4.877, 24.998], [2.289, 3.536, 24.934], [-7.07, 10.878, 24.907], [-5.73, 5.528, 24.979], [-0.384, 4.209, 24.967]]}}], "notes_on_the_results": {"notes": ["in cell 1 the two interfaces together are rich in the semiconductor's anions, as the search could choose among a face's endings and add atoms; a real contact with fewer to draw on could have another barrier", "the search could add or remove atoms at the chemical potentials given, as if from a reservoir, and the interface energy includes what that gained; had the two crystals been their only source, with pure elements left over or the alloy's proportions shifted, the same cells would give 1.37 J/m², or less if those elements reacted in turn", "along (001) this ordered alloy is a stack of pure planes, and the search tried only three of each face's four endings, so which parent compound's layer meets the contact, and a surplus of up to a plane, may come from that limit or from only a slight preference"]}, "run_times": ["structure search with the learned potential PET-MAD (183 atoms): 1,166 s on 16 vCPUs (AMD EPYC).", "r²SCAN relaxation in our DFT code (183 atoms): 572 s on 16 vCPUs (AMD EPYC).", "r²SCAN single point in our DFT code (183 atoms): 683 s on 60 vCPUs (AMD EPYC)."]}